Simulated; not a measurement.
{"formula": "V3Pd5", "space_group": "Cmmm", "property": "electric field gradients and quadrupole couplings", "method": {"name": "r²SCAN", "program": "our DFT code", "known_error": "In our tests on 74 crystals, none a known magnet or with a U, 83 quadrupole couplings lay typically 10% from the measured ones, but small ones can be far off, and in four salts with nearly degenerate d orbitals Fe's Mössbauer splittings were mostly 1.6 to 3 times too large."}, "notes": ["The gradients are for atoms at rest. Vzz is the tensor's principal value of largest size. A coupling is the size of eQVzz/h, for the isotope's tabulated quadrupole moment Q (Stone, IAEA, INDC(NDS)-0833, 2021). A site's number counts its element's sites in the structure's order.", "The gradients are those of the magnetic state, whose order, uneven filling of the orbitals or slight distortion can give a site a gradient or an asymmetry that the structure's symmetry forbids. Where it makes a site's atoms differ, the largest is given. An NQR line leaves out the hyperfine field of that order, which would split it.", "The remaining notes are on the crystal's structure and ground state.", "r²SCAN can give a metal moments that are too large, or that the real one lacks, and can choose the wrong order.", "r²SCAN's large moments on V made several metals' volumes over 5% too large in our tests."], "caution": "Some of these results are doubtful; see the notes after them.", "values": {"sites": {"V1": {"Vzz_1e21_V_per_m2": 2.81, "asymmetry": 0.58, "Vzz_axis": "towards a neighbouring V", "isotope": "51V", "quadrupole_coupling_size_MHz": 3.54, "highest_NQR_line_MHz": 0.731}, "V2": {"Vzz_1e21_V_per_m2": 1.37, "asymmetry": 0.44, "Vzz_axis": "along its bonds to Pd and V", "isotope": "51V", "quadrupole_coupling_size_MHz": 1.73, "highest_NQR_line_MHz": 0.363}, "Pd1": {"Vzz_1e21_V_per_m2": -5.26, "asymmetry": 0.75, "isotope": "105Pd", "quadrupole_coupling_size_MHz": 83.9, "highest_NQR_line_MHz": 23.1}, "Pd2": {"Vzz_1e21_V_per_m2": -4.57, "asymmetry": 0.83, "isotope": "105Pd", "quadrupole_coupling_size_MHz": 72.9, "highest_NQR_line_MHz": 19.8}, "Pd3": {"Vzz_1e21_V_per_m2": 2.98, "asymmetry": 0.6, "isotope": "105Pd", "quadrupole_coupling_size_MHz": 47.6, "highest_NQR_line_MHz": 13.5}}}, "structure": {"cell": {"a": 7.874, "b": 7.723, "c": 3.852}, "sites": [["V", "2a", 0, 0, 0], ["V", "4h", 0.2616, 0, 0.5], ["Pd", "2b", 0.5, 0, 0], ["Pd", "4e", 0.25, 0.25, 0], ["Pd", "4j", 0, 0.2357, 0.5]], "relaxed_in": "r²SCAN", "starting_structure": "a guess, made by putting other elements into another crystal's structure, and relaxing or resizing it with learned potentials"}, "ground_state": {"method": "r²SCAN", "program": "our DFT code", "energy_above_hull_meV_per_atom": 51, "magnetic_order": "antiferromagnetic"}, "notes_on_the_results": {"notes": ["By Löwdin's projections, V1's d orbitals hold 3.79 electrons, and dxy + dx²−y² − (dxz + dyz)/2 − dz² is +0.13, with z along the axis of Vzz; V2's d orbitals hold 3.76 electrons, and dxy + dx²−y² − (dxz + dyz)/2 − dz² is +0.09, with z along the axis of Vzz. These counts move charge from anions to cations, so they compare only between sites with like neighbours, and to about 0.03 electron. A positive imbalance makes Vzz more positive, but uneven p orbitals, which aren't counted, often outweigh it.", "The gradient at Pd1, Pd2 and Pd3 is what is left of large parts that cancel. In our repeats of gradients over 0.3 × 10²¹ V/m² that passed our other checks, our DFT code's and VASP's sizes differed by over a quarter at 3 of 36 sites of Pd and 12 of 55 of Pt.", "At Pd1, Pd2 and Pd3, a coarser mesh of k-points may change the gradient by up to a quarter, or by 0.04 × 10²¹ V/m² where it is small.", "Where the asymmetry is near 1, Vzz's sign and axis say little."]}, "run_times": {"this_property": ["Our DFT code, r²SCAN single point with electric field gradients, 2 runs (16 atoms, spin-polarised): 1.9 min (405 k-points) and 3.7 min (810 k-points) on 16 vCPUs (Intel Xeon).", "Our DFT code, r²SCAN single point (16 atoms, 405 k-points, spin-polarised): 2.5 min on 16 vCPUs (Intel Xeon).", "Together these used 2.2 vCPU-hours."]}}